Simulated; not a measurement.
{"formula": "HfNb4Mn5", "space_group": "P4/mmm", "property": "optical response and colour of a metal", "method": {"name": "r²SCAN", "program": "dft", "known_error": "In our tests on 21 metals, its reflectance near 633 nm missed the measured one by 4 percentage points in the median, but by 19 to 28 in copper, TiN and AuAl₂, and in an earlier test by 38 in VN."}, "notes": ["The spectrum is that of independent particles, without local fields or spin–orbit coupling. The free electrons' damping isn't calculated, but taken as 0.1 eV. The transitions between bands are smeared by 0.1 eV, and their lifetimes, which would smooth peaks and dips, are left out.", "A reflectance is a flat surface's at normal incidence, and the colour is that of its mirror reflection in daylight. They and ε are means over polarisations. The film is free-standing and has that mean ε, and the sunlight is AM1.5G. The sphere is far smaller than the wavelength, and a value for a range is a mean over photon energy.", "The lowest plasmon is taken as the first energy at which ε₁ rises through zero with an ε₂ under 2, or under 5 if that zero is sharp. The strongest peak of energy loss can lie far higher. Over 8 eV ε₁ often grazes zero, so the plasmon can be many eV wide, and another zero could have counted. Its energy hasn't been tested against measurement."], "values": {"unscreened_plasma_energy_of_free_electrons_eV": 4.58, "least_unscreened_plasma_energy_over_polarisations_eV": 4.2, "polarisation_of_plasmon_and_onset": "across c", "lowest_plasmon_eV": 11.26, "interband_onset_eV": null, "reflectance_percent": {"450 nm": 62, "550 nm": 63, "633 nm": 61, "650 nm": 61}, "permittivity_at_633_nm": {"ε1": 18, "ε2": 43}, "interband_ε2": {"0.5 eV": 16, "0.75 eV": 12, "1 eV": 16, "1.25 eV": 23, "1.5 eV": 32, "2 eV": 43, "3 eV": 28, "5 eV": 14}, "colour_CIELAB": {"L*": 83, "a*": -1, "b*": 1, "C*": 1}, "sunlight_absorbed_by_an_opaque_piece_percent": 41, "daylight_through_a_10_nm_film_percent": 9, "width_of_hyperbolic_range_eV": 0.0, "absorption_of_a_small_sphere_in_water_um2_per_um3": {"400 to 700 nm": 7.2, "700 to 1350 nm": 2.6}, "mean_interband_ε2_from_800_to_2500_nm": 19}, "structure": {"cell": {"a": 3.065, "c": 15.369}, "sites": [["Hf", "1a", 0, 0, 0], ["Nb", "2g", 0, 0, 0.2014], ["Nb", "2g", 0, 0, 0.4005], ["Mn", "1d", 0.5, 0.5, 0.5], ["Mn", "2h", 0.5, 0.5, 0.1077], ["Mn", "2h", 0.5, 0.5, 0.3033]], "relaxed_in": "r²SCAN", "starting_structure": "a calculated one from the Alexandria database"}, "ground_state": {"method": "r²SCAN", "program": "dft", "energy_above_hull_meV_per_atom": 94, "magnetic_order": "none"}, "notes_on_the_results": {"notes": ["The free electrons' plasma energy is 4.58 eV (4.8 across c and 4.2 along c). The plasmon is given for light polarised across c, where the crystal conducts best. That polarisation's ε₁ first rises through zero at 0.79 eV, but with an ε₂ of 17 that is too damped to count as a plasmon. The lowest zero that is sharp, or has little loss, is the plasmon at 11.26 eV.", "Up to 8 eV, the mean ε₂ of the transitions between bands has a local peak of 44 at 2.1 eV. For light polarised across c, the ε₂ of the transitions between bands is already over 1 at 0.3 eV, the lowest energy that is looked at, so no onset is given. A clear window, in which it stays under 1 just above the plasmon, is looked for only where the plasmon lies under 5 eV.", "Between 0.5 and 5 eV, a small sphere of it in water absorbs with its most prominent peak at 0.79 eV, where its cross-section for each volume is 5.2 μm² per μm³ and ε is −2.5 + 14i for the polarisation that absorbs most. By 5 eV that cross-section has risen further, to 31. The sphere's plasmon needs ε₁ near −3.5 and a small ε₂.", "From 2.49 eV to 2.63 eV, ε₁ is negative for one polarisation and positive for another. But to count as hyperbolic it has to be larger in size than ε₂ in both, and no such range is 0.05 eV wide. Within that stretch it comes nearest at 2.53 eV, where ε is 1.1 + 35i across c and −1.3 + 36i along c."]}, "run_times": {"this_property": ["r²SCAN single point with independent-particle optics (10 atoms, 392 k-points, 174 bands, k·p interpolation between the k-points): 67 s on 4 vCPUs (AMD EPYC)."]}}